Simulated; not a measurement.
{"formula": "Lu6Ge4O17", "space_group": "P2/c", "property": "infrared spectrum", "method": {"name": "r²SCAN, from the harmonic vibrations at Γ and the Born charges", "program": "dft", "known_error": "In our tests of r²SCAN on 200 measured infrared and Raman lines of 41 crystals, half of the frequencies were within 1.6% and nine in ten within 7%, soft ones worst, but no intensity was compared with a measurement."}, "notes": ["By symmetry, the optical modes are 40Ag + 41Bg, seen in Raman spectra alone; and 39Au + 39Bu, seen in infrared spectra alone.", "Only a few kinds of bond are examined in naming a mode's motion, so it may also stretch others.", "The lines are at their harmonic, transverse frequencies. Stability away from Γ wasn't calculated. Intensities are areas, averaged over directions and for a mole of the formula as it's written. A relative one has the largest as 100, and is null where symmetry forbids the line. Brackets give the direction of the field that is absorbed. Only the main shares of the kinetic energy are given.", "The remaining notes are on the crystal's structure and ground state.", "The gap in r²SCAN is typically 20 to 30% too narrow, by our tests."], "caution": "Some of these results are doubtful; see the notes after them.", "structure": {"cell": {"a": 10.89, "b": 6.868, "c": 10.528, "beta": 111.58}, "sites": [["Lu", "4g", 0.073, 0.1617, 0.4266], ["Lu", "4g", 0.3304, 0.4053, 0.6946], ["Lu", "4g", 0.4515, 0.2533, 0.0256], ["Ge", "4g", 0.117, 0.3613, 0.8967], ["Ge", "4g", 0.2764, 0.0761, 0.229], ["O", "2e", 0, 0.5296, 0.25], ["O", "4g", 0.0549, 0.1558, 0.9488], ["O", "4g", 0.1286, 0.1426, 0.2482], ["O", "4g", 0.1461, 0.4477, 0.5128], ["O", "4g", 0.2573, 0.1122, 0.6119], ["O", "4g", 0.2597, 0.3239, 0.8623], ["O", "4g", 0.344, 0.2764, 0.1722], ["O", "4g", 0.4005, 0.0222, 0.3872], ["O", "4g", 0.4855, 0.4229, 0.6126]], "relaxed_in": "r²SCAN", "starting_structure": "a measured one from the Crystallography Open Database"}, "values": {"infrared_active_lines": 78, "strongest_line_cm-1": 741, "its_intensity_km_per_mol": 1678, "total_intensity_km_per_mol": 18363, "highest_polar_longitudinal_frequency_cm-1": 893, "lines": [{"frequency_cm-1": 44, "symmetry": "Bu (⊥ b)", "relative_intensity": 0, "raman_active": false, "kinetic_energy": "Lu 71%, Ge 16%"}, {"frequency_cm-1": 58, "symmetry": "Bg", "relative_intensity": null, "raman_active": true, "kinetic_energy": "Lu 77%"}, {"frequency_cm-1": 63, "symmetry": "Ag", "relative_intensity": null, "raman_active": true, "kinetic_energy": "Lu 77%"}, {"frequency_cm-1": 67, "symmetry": "Au (∥ b)", "relative_intensity": 0, "raman_active": false, "kinetic_energy": "Lu 79%"}, {"frequency_cm-1": 71, "symmetry": "Ag", "relative_intensity": null, "raman_active": true, "kinetic_energy": "Lu 70%, O 21%"}, {"frequency_cm-1": 75, "symmetry": "Bg", "relative_intensity": null, "raman_active": true, "kinetic_energy": "Lu 83%"}, {"frequency_cm-1": 75, "symmetry": "Bu (⊥ b)", "relative_intensity": 0, "raman_active": false, "kinetic_energy": "Lu 89%"}, {"frequency_cm-1": 79, "symmetry": "Bu (⊥ b)", "relative_intensity": 0, "raman_active": false, "kinetic_energy": "Lu 73%, Ge 17%"}, {"frequency_cm-1": 82, "symmetry": "Au (∥ b)", "relative_intensity": 0, "raman_active": false, "kinetic_energy": "Lu 87%"}, {"frequency_cm-1": 83, "symmetry": "Bg", "relative_intensity": null, "raman_active": true, "kinetic_energy": "Lu 84%"}, {"frequency_cm-1": 88, "symmetry": "Ag", "relative_intensity": null, "raman_active": true, "kinetic_energy": "Lu 87%"}, {"frequency_cm-1": 89, "symmetry": "Bu (⊥ b)", "relative_intensity": 0, "raman_active": false, "kinetic_energy": "Lu 84%"}, {"frequency_cm-1": 91, "symmetry": "Bg", "relative_intensity": null, "raman_active": true, "kinetic_energy": "Lu 70%, Ge 18%"}, {"frequency_cm-1": 92, "symmetry": "Au (∥ b)", "relative_intensity": 0, "raman_active": false, "kinetic_energy": "Lu 82%"}, {"frequency_cm-1": 102, "symmetry": "Au (∥ b)", "relative_intensity": 0, "raman_active": false, "kinetic_energy": "Lu 85%"}, {"frequency_cm-1": 104, "symmetry": "Bg", "relative_intensity": null, "raman_active": true, "kinetic_energy": "Lu 88%"}, {"frequency_cm-1": 105, "symmetry": "Ag", "relative_intensity": null, "raman_active": true, "kinetic_energy": "Lu 78%"}, {"frequency_cm-1": 107, "symmetry": "Au (∥ b)", "relative_intensity": 0, "raman_active": false, "kinetic_energy": "Lu 84%"}, {"frequency_cm-1": 107, "symmetry": "Bg", "relative_intensity": null, "raman_active": true, "kinetic_energy": "Lu 66%, Ge 22%"}, {"frequency_cm-1": 108, "symmetry": "Bu (⊥ b)", "relative_intensity": 2, "raman_active": false, "kinetic_energy": "Lu 68%, O 20%"}, {"frequency_cm-1": 114, "symmetry": "Bg", "relative_intensity": null, "raman_active": true, "kinetic_energy": "Lu 45%, Ge 29%, O 26%"}, {"frequency_cm-1": 120, "symmetry": "Bu (⊥ b)", "relative_intensity": 2, "raman_active": false, "kinetic_energy": "Lu 64%, O 21%"}, {"frequency_cm-1": 120, "symmetry": "Ag", "relative_intensity": null, "raman_active": true, "kinetic_energy": "Lu 62%, Ge 21%, O 18%"}, {"frequency_cm-1": 123, "symmetry": "Ag", "relative_intensity": null, "raman_active": true, "kinetic_energy": "Lu 53%, O 25%, Ge 22%"}, {"frequency_cm-1": 124, "symmetry": "Au (∥ b)", "relative_intensity": 0, "raman_active": false, "kinetic_energy": "Lu 48%, O 35%, Ge 17%"}, {"frequency_cm-1": 125, "symmetry": "Bg", "relative_intensity": null, "raman_active": true, "kinetic_energy": "Lu 52%, O 36%"}, {"frequency_cm-1": 126, "symmetry": "Bu (⊥ b)", "relative_intensity": 1, "raman_active": false, "kinetic_energy": "Lu 36%, Ge 35%, O 29%"}, {"frequency_cm-1": 128, "symmetry": "Ag", "relative_intensity": null, "raman_active": true, "kinetic_energy": "Lu 65%, Ge 20%, O 15%"}, {"frequency_cm-1": 130, "symmetry": "Bg", "relative_intensity": null, "raman_active": true, "kinetic_energy": "Lu 66%, Ge 22%"}, {"frequency_cm-1": 133, "symmetry": "Ag", "relative_intensity": null, "raman_active": true, "kinetic_energy": "Lu 82%"}, {"frequency_cm-1": 136, "symmetry": "Au (∥ b)", "relative_intensity": 2, "raman_active": false, "kinetic_energy": "Lu 54%, O 32%"}, {"frequency_cm-1": 145, "symmetry": "Bu (⊥ b)", "relative_intensity": 8, "raman_active": false, "kinetic_energy": "O 64%, Ge 20%, Lu 16%"}, {"frequency_cm-1": 151, "symmetry": "Au (∥ b)", "relative_intensity": 0, "raman_active": false, "kinetic_energy": "Lu 56%, O 24%, Ge 20%"}, {"frequency_cm-1": 154, "symmetry": "Bu (⊥ b)", "relative_intensity": 13, "raman_active": false, "kinetic_energy": "O 43%, Lu 33%, Ge 24%"}, {"frequency_cm-1": 155, "symmetry": "Bg", "relative_intensity": null, "raman_active": true, "kinetic_energy": "O 39%, Lu 34%, Ge 28%"}, {"frequency_cm-1": 157, "symmetry": "Ag", "relative_intensity": null, "raman_active": true, "kinetic_energy": "Lu 62%, O 33%"}, {"frequency_cm-1": 161, "symmetry": "Bg", "relative_intensity": null, "raman_active": true, "kinetic_energy": "Lu 43%, O 39%, Ge 18%"}, {"frequency_cm-1": 161, "symmetry": "Au (∥ b)", "relative_intensity": 0, "raman_active": false, "kinetic_energy": "Lu 43%, O 33%, Ge 24%"}, {"frequency_cm-1": 165, "symmetry": "Ag", "relative_intensity": null, "raman_active": true, "kinetic_energy": "O 44%, Lu 38%, Ge 18%"}, {"frequency_cm-1": 166, "symmetry": "Bu (⊥ b)", "relative_intensity": 0, "raman_active": false, "kinetic_energy": "Lu 53%, O 28%, Ge 18%"}, {"frequency_cm-1": 168, "symmetry": "Bg", "relative_intensity": null, "raman_active": true, "kinetic_energy": "O 54%, Ge 26%, Lu 20%"}, {"frequency_cm-1": 170, "symmetry": "Au (∥ b)", "relative_intensity": 4, "raman_active": false, "kinetic_energy": "O 42%, Lu 41%, Ge 17%"}, {"frequency_cm-1": 174, "symmetry": "Ag", "relative_intensity": null, "raman_active": true, "kinetic_energy": "O 46%, Lu 32%, Ge 22%"}, {"frequency_cm-1": 174, "symmetry": "Ag", "relative_intensity": null, "raman_active": true, "kinetic_energy": "Lu 59%, O 32%"}, {"frequency_cm-1": 180, "symmetry": "Bu (⊥ b)", "relative_intensity": 11, "raman_active": false, "kinetic_energy": "Ge 38%, O 36%, Lu 25%"}, {"frequency_cm-1": 187, "symmetry": "Bg", "relative_intensity": null, "raman_active": true, "kinetic_energy": "O 78%", "motion": "bends Ge₂O₇ groups"}, {"frequency_cm-1": 188, "symmetry": "Bg", "relative_intensity": null, "raman_active": true, "kinetic_energy": "O 51%, Lu 27%, Ge 22%"}, {"frequency_cm-1": 188, "symmetry": "Au (∥ b)", "relative_intensity": 8, "raman_active": false, "kinetic_energy": "Lu 42%, Ge 32%, O 26%"}, {"frequency_cm-1": 192, "symmetry": "Au (∥ b)", "relative_intensity": 0, "raman_active": false, "kinetic_energy": "O 45%, Ge 42%"}, {"frequency_cm-1": 193, "symmetry": "Ag", "relative_intensity": null, "raman_active": true, "kinetic_energy": "Ge 46%, O 36%, Lu 18%", "motion": "shifts GeO₄ groups"}, {"frequency_cm-1": 196, "symmetry": "Bu (⊥ b)", "relative_intensity": 0, "raman_active": false, "kinetic_energy": "O 70%, Lu 23%"}, {"frequency_cm-1": 199, "symmetry": "Bg", "relative_intensity": null, "raman_active": true, "kinetic_energy": "O 44%, Lu 33%, Ge 23%"}, {"frequency_cm-1": 207, "symmetry": "Bu (⊥ b)", "relative_intensity": 39, "raman_active": false, "kinetic_energy": "O 52%, Lu 26%, Ge 22%"}, {"frequency_cm-1": 211, "symmetry": "Au (∥ b)", "relative_intensity": 0, "raman_active": false, "kinetic_energy": "O 81%", "motion": "turns GeO₄ groups"}, {"frequency_cm-1": 212, "symmetry": "Ag", "relative_intensity": null, "raman_active": true, "kinetic_energy": "O 63%, Ge 19%, Lu 18%"}, {"frequency_cm-1": 214, "symmetry": "Bg", "relative_intensity": null, "raman_active": true, "kinetic_energy": "O 52%, Ge 33%"}, {"frequency_cm-1": 217, "symmetry": "Au (∥ b)", "relative_intensity": 32, "raman_active": false, "kinetic_energy": "O 62%, Lu 23%"}, {"frequency_cm-1": 218, "symmetry": "Bu (⊥ b)", "relative_intensity": 4, "raman_active": false, "kinetic_energy": "O 70%, Lu 19%"}, {"frequency_cm-1": 222, "symmetry": "Au (∥ b)", "relative_intensity": 0, "raman_active": false, "kinetic_energy": "O 47%, Ge 30%, Lu 23%"}, {"frequency_cm-1": 227, "symmetry": "Bg", "relative_intensity": null, "raman_active": true, "kinetic_energy": "O 66%, Lu 17%, Ge 17%"}, {"frequency_cm-1": 228, "symmetry": "Ag", "relative_intensity": null, "raman_active": true, "kinetic_energy": "O 49%, Ge 29%, Lu 22%"}, {"frequency_cm-1": 237, "symmetry": "Bu (⊥ b)", "relative_intensity": 4, "raman_active": false, "kinetic_energy": "O 72%, Ge 18%"}, {"frequency_cm-1": 241, "symmetry": "Ag", "relative_intensity": null, "raman_active": true, "kinetic_energy": "O 56%, Ge 31%"}, {"frequency_cm-1": 256, "symmetry": "Bu (⊥ b)", "relative_intensity": 1, "raman_active": false, "kinetic_energy": "O 64%, Ge 22%", "motion": "stretches Lu–O"}, {"frequency_cm-1": 261, "symmetry": "Bg", "relative_intensity": null, "raman_active": true, "kinetic_energy": "O 74%, Ge 21%"}, {"frequency_cm-1": 264, "symmetry": "Au (∥ b)", "relative_intensity": 3, "raman_active": false, "kinetic_energy": "O 58%, Ge 30%", "motion": "bends Ge₂O₇ groups"}, {"frequency_cm-1": 271, "symmetry": "Bu (⊥ b)", "relative_intensity": 0, "raman_active": false, "kinetic_energy": "O 69%, Ge 25%"}, {"frequency_cm-1": 272, "symmetry": "Ag", "relative_intensity": null, "raman_active": true, "kinetic_energy": "O 58%, Ge 25%, Lu 17%"}, {"frequency_cm-1": 274, "symmetry": "Bg", "relative_intensity": null, "raman_active": true, "kinetic_energy": "O 54%, Ge 39%"}, {"frequency_cm-1": 277, "symmetry": "Bu (⊥ b)", "relative_intensity": 17, "raman_active": false, "kinetic_energy": "O 60%, Ge 23%, Lu 17%", "motion": "stretches Lu–O"}, {"frequency_cm-1": 279, "symmetry": "Au (∥ b)", "relative_intensity": 0, "raman_active": false, "kinetic_energy": "O 53%, Ge 36%"}, {"frequency_cm-1": 280, "symmetry": "Ag", "relative_intensity": null, "raman_active": true, "kinetic_energy": "O 60%, Ge 28%"}, {"frequency_cm-1": 284, "symmetry": "Bu (⊥ b)", "relative_intensity": 34, "raman_active": false, "kinetic_energy": "O 82%", "motion": "bends Ge₂O₇ groups"}, {"frequency_cm-1": 284, "symmetry": "Bg", "relative_intensity": null, "raman_active": true, "kinetic_energy": "O 57%, Ge 27%, Lu 17%"}, {"frequency_cm-1": 290, "symmetry": "Au (∥ b)", "relative_intensity": 0, "raman_active": false, "kinetic_energy": "O 78%", "motion": "stretches Lu–O"}, {"frequency_cm-1": 291, "symmetry": "Ag", "relative_intensity": null, "raman_active": true, "kinetic_energy": "O 56%, Ge 36%"}, {"frequency_cm-1": 293, "symmetry": "Bu (⊥ b)", "relative_intensity": 0, "raman_active": false, "kinetic_energy": "O 49%, Ge 40%"}, {"frequency_cm-1": 297, "symmetry": "Ag", "relative_intensity": null, "raman_active": true, "kinetic_energy": "O 64%, Ge 32%"}, {"frequency_cm-1": 300, "symmetry": "Au (∥ b)", "relative_intensity": 6, "raman_active": false, "kinetic_energy": "O 74%, Ge 20%"}, {"frequency_cm-1": 302, "symmetry": "Bg", "relative_intensity": null, "raman_active": true, "kinetic_energy": "O 51%, Ge 37%"}, {"frequency_cm-1": 311, "symmetry": "Bg", "relative_intensity": null, "raman_active": true, "kinetic_energy": "O 74%, Ge 20%"}, {"frequency_cm-1": 313, "symmetry": "Bu (⊥ b)", "relative_intensity": 0, "raman_active": false, "kinetic_energy": "O 78%, Ge 19%"}, {"frequency_cm-1": 313, "symmetry": "Au (∥ b)", "relative_intensity": 14, "raman_active": false, "kinetic_energy": "O 78%, Ge 17%"}, {"frequency_cm-1": 322, "symmetry": "Bu (⊥ b)", "relative_intensity": 16, "raman_active": false, "kinetic_energy": "O 70%, Ge 28%"}, {"frequency_cm-1": 324, "symmetry": "Au (∥ b)", "relative_intensity": 16, "raman_active": false, "kinetic_energy": "O 55%, Ge 40%", "motion": "bends Ge₂O₇ groups"}, {"frequency_cm-1": 328, "symmetry": "Bg", "relative_intensity": null, "raman_active": true, "kinetic_energy": "O 92%", "motion": "stretches Lu–O"}, {"frequency_cm-1": 329, "symmetry": "Ag", "relative_intensity": null, "raman_active": true, "kinetic_energy": "O 80%, Ge 16%", "motion": "bends Ge₂O₇ groups"}, {"frequency_cm-1": 333, "symmetry": "Ag", "relative_intensity": null, "raman_active": true, "kinetic_energy": "O 76%, Ge 22%"}, {"frequency_cm-1": 347, "symmetry": "Bg", "relative_intensity": null, "raman_active": true, "kinetic_energy": "O 89%"}, {"frequency_cm-1": 351, "symmetry": "Au (∥ b)", "relative_intensity": 53, "raman_active": false, "kinetic_energy": "O 86%", "motion": "stretches Lu–O"}, {"frequency_cm-1": 351, "symmetry": "Ag", "relative_intensity": null, "raman_active": true, "kinetic_energy": "O 86%", "motion": "stretches Lu–O"}, {"frequency_cm-1": 368, "symmetry": "Bu (⊥ b)", "relative_intensity": 48, "raman_active": false, "kinetic_energy": "O 91%", "motion": "stretches Lu–O"}, {"frequency_cm-1": 378, "symmetry": "Bu (⊥ b)", "relative_intensity": 50, "raman_active": false, "kinetic_energy": "O 91%", "motion": "stretches Lu–O"}, {"frequency_cm-1": 379, "symmetry": "Bg", "relative_intensity": null, "raman_active": true, "kinetic_energy": "O 93%", "motion": "stretches Lu–O"}, {"frequency_cm-1": 389, "symmetry": "Au (∥ b)", "relative_intensity": 0, "raman_active": false, "kinetic_energy": "O 91%", "motion": "stretches Lu–O"}, {"frequency_cm-1": 396, "symmetry": "Ag", "relative_intensity": null, "raman_active": true, "kinetic_energy": "O 97%", "motion": "stretches Lu–O"}, {"frequency_cm-1": 399, "symmetry": "Ag", "relative_intensity": null, "raman_active": true, "kinetic_energy": "O 97%", "motion": "stretches Lu–O"}, {"frequency_cm-1": 400, "symmetry": "Bg", "relative_intensity": null, "raman_active": true, "kinetic_energy": "O 91%", "motion": "stretches Lu–O"}, {"frequency_cm-1": 405, "symmetry": "Bu (⊥ b)", "relative_intensity": 35, "raman_active": false, "kinetic_energy": "O 90%", "motion": "stretches Lu–O"}, {"frequency_cm-1": 410, "symmetry": "Bg", "relative_intensity": null, "raman_active": true, "kinetic_energy": "O 90%", "motion": "stretches Lu–O"}, {"frequency_cm-1": 410, "symmetry": "Au (∥ b)", "relative_intensity": 0, "raman_active": false, "kinetic_energy": "O 91%", "motion": "stretches Lu–O"}, {"frequency_cm-1": 415, "symmetry": "Ag", "relative_intensity": null, "raman_active": true, "kinetic_energy": "O 89%", "motion": "stretches Lu–O"}, {"frequency_cm-1": 415, "symmetry": "Au (∥ b)", "relative_intensity": 6, "raman_active": false, "kinetic_energy": "O 93%", "motion": "stretches Lu–O"}, {"frequency_cm-1": 416, "symmetry": "Bu (⊥ b)", "relative_intensity": 73, "raman_active": false, "kinetic_energy": "O 87%", "motion": "stretches Lu–O"}, {"frequency_cm-1": 432, "symmetry": "Au (∥ b)", "relative_intensity": 17, "raman_active": false, "kinetic_energy": "O 91%", "motion": "stretches Lu–O"}, {"frequency_cm-1": 433, "symmetry": "Ag", "relative_intensity": null, "raman_active": true, "kinetic_energy": "O 88%", "motion": "bends Ge₂O₇ groups"}, {"frequency_cm-1": 433, "symmetry": "Au (∥ b)", "relative_intensity": 0, "raman_active": false, "kinetic_energy": "O 94%", "motion": "stretches Lu–O"}, {"frequency_cm-1": 435, "symmetry": "Bg", "relative_intensity": null, "raman_active": true, "kinetic_energy": "O 94%", "motion": "stretches Lu–O"}, {"frequency_cm-1": 455, "symmetry": "Bg", "relative_intensity": null, "raman_active": true, "kinetic_energy": "O 90%", "motion": "stretches Lu–O"}, {"frequency_cm-1": 455, "symmetry": "Au (∥ b)", "relative_intensity": 0, "raman_active": false, "kinetic_energy": "O 89%", "motion": "bends GeO₄ groups"}, {"frequency_cm-1": 456, "symmetry": "Ag", "relative_intensity": null, "raman_active": true, "kinetic_energy": "O 95%", "motion": "stretches Lu–O"}, {"frequency_cm-1": 456, "symmetry": "Bu (⊥ b)", "relative_intensity": 8, "raman_active": false, "kinetic_energy": "O 92%", "motion": "stretches Lu–O"}, {"frequency_cm-1": 459, "symmetry": "Ag", "relative_intensity": null, "raman_active": true, "kinetic_energy": "O 92%", "motion": "bends GeO₄ groups"}, {"frequency_cm-1": 463, "symmetry": "Bg", "relative_intensity": null, "raman_active": true, "kinetic_energy": "O 92%", "motion": "stretches Lu–O"}, {"frequency_cm-1": 464, "symmetry": "Bu (⊥ b)", "relative_intensity": 21, "raman_active": false, "kinetic_energy": "O 91%", "motion": "stretches Lu–O"}, {"frequency_cm-1": 472, "symmetry": "Ag", "relative_intensity": null, "raman_active": true, "kinetic_energy": "O 92%", "motion": "bends GeO₄ groups"}, {"frequency_cm-1": 476, "symmetry": "Au (∥ b)", "relative_intensity": 22, "raman_active": false, "kinetic_energy": "O 93%", "motion": "stretches Lu–O"}, {"frequency_cm-1": 482, "symmetry": "Ag", "relative_intensity": null, "raman_active": true, "kinetic_energy": "O 93%", "motion": "stretches Lu–O"}, {"frequency_cm-1": 487, "symmetry": "Bg", "relative_intensity": null, "raman_active": true, "kinetic_energy": "O 94%", "motion": "bends Ge₂O₇ groups"}, {"frequency_cm-1": 491, "symmetry": "Bu (⊥ b)", "relative_intensity": 1, "raman_active": false, "kinetic_energy": "O 94%", "motion": "stretches Lu–O"}, {"frequency_cm-1": 506, "symmetry": "Bg", "relative_intensity": null, "raman_active": true, "kinetic_energy": "O 93%", "motion": "bends GeO₄ groups"}, {"frequency_cm-1": 521, "symmetry": "Au (∥ b)", "relative_intensity": 0, "raman_active": false, "kinetic_energy": "O 85%", "motion": "stretches Lu–O"}, {"frequency_cm-1": 524, "symmetry": "Bu (⊥ b)", "relative_intensity": 5, "raman_active": false, "kinetic_energy": "O 99%", "motion": "stretches Lu–O"}, {"frequency_cm-1": 534, "symmetry": "Ag", "relative_intensity": null, "raman_active": true, "kinetic_energy": "O 74%, Ge 25%", "motion": "stretches Ge–O symmetrically"}, {"frequency_cm-1": 549, "symmetry": "Au (∥ b)", "relative_intensity": 14, "raman_active": false, "kinetic_energy": "O 85%", "motion": "stretches Lu–O"}, {"frequency_cm-1": 550, "symmetry": "Bu (⊥ b)", "relative_intensity": 85, "raman_active": false, "kinetic_energy": "O 95%", "motion": "stretches Lu–O"}, {"frequency_cm-1": 576, "symmetry": "Bg", "relative_intensity": null, "raman_active": true, "kinetic_energy": "O 97%", "motion": "stretches Lu–O"}, {"frequency_cm-1": 590, "symmetry": "Au (∥ b)", "relative_intensity": 25, "raman_active": false, "kinetic_energy": "O 95%", "motion": "stretches Lu–O"}, {"frequency_cm-1": 607, "symmetry": "Ag", "relative_intensity": null, "raman_active": true, "kinetic_energy": "O 98%", "motion": "stretches Lu–O"}, {"frequency_cm-1": 708, "symmetry": "Bu (⊥ b)", "relative_intensity": 71, "raman_active": false, "kinetic_energy": "O 84%, Ge 16%", "motion": "stretches Ge–O antisymmetrically"}, {"frequency_cm-1": 717, "symmetry": "Au (∥ b)", "relative_intensity": 0, "raman_active": false, "kinetic_energy": "O 84%, Ge 16%", "motion": "stretches Ge–O antisymmetrically"}, {"frequency_cm-1": 727, "symmetry": "Bg", "relative_intensity": null, "raman_active": true, "kinetic_energy": "O 84%, Ge 16%", "motion": "stretches Ge–O antisymmetrically"}, {"frequency_cm-1": 728, "symmetry": "Bu (⊥ b)", "relative_intensity": 24, "raman_active": false, "kinetic_energy": "O 85%", "motion": "stretches Ge–O antisymmetrically"}, {"frequency_cm-1": 731, "symmetry": "Ag", "relative_intensity": null, "raman_active": true, "kinetic_energy": "O 84%, Ge 16%", "motion": "stretches Ge–O antisymmetrically"}, {"frequency_cm-1": 731, "symmetry": "Bg", "relative_intensity": null, "raman_active": true, "kinetic_energy": "O 87%", "motion": "stretches Ge–O antisymmetrically"}, {"frequency_cm-1": 737, "symmetry": "Bu (⊥ b)", "relative_intensity": 60, "raman_active": false, "kinetic_energy": "O 86%", "motion": "stretches Ge–O antisymmetrically"}, {"frequency_cm-1": 741, "symmetry": "Au (∥ b)", "relative_intensity": 100, "raman_active": false, "kinetic_energy": "O 85%", "motion": "stretches Ge–O antisymmetrically"}, {"frequency_cm-1": 752, "symmetry": "Ag", "relative_intensity": null, "raman_active": true, "kinetic_energy": "O 87%", "motion": "stretches Ge–O antisymmetrically"}, {"frequency_cm-1": 756, "symmetry": "Au (∥ b)", "relative_intensity": 29, "raman_active": false, "kinetic_energy": "O 86%", "motion": "stretches Ge–O antisymmetrically"}, {"frequency_cm-1": 760, "symmetry": "Bu (⊥ b)", "relative_intensity": 14, "raman_active": false, "kinetic_energy": "O 89%", "motion": "stretches Ge–O"}, {"frequency_cm-1": 765, "symmetry": "Bg", "relative_intensity": null, "raman_active": true, "kinetic_energy": "O 89%", "motion": "stretches Ge–O antisymmetrically"}, {"frequency_cm-1": 769, "symmetry": "Ag", "relative_intensity": null, "raman_active": true, "kinetic_energy": "O 86%", "motion": "stretches Ge–O antisymmetrically"}, {"frequency_cm-1": 779, "symmetry": "Au (∥ b)", "relative_intensity": 0, "raman_active": false, "kinetic_energy": "O 85%, Ge 15%", "motion": "stretches Ge–O antisymmetrically"}, {"frequency_cm-1": 780, "symmetry": "Bu (⊥ b)", "relative_intensity": 12, "raman_active": false, "kinetic_energy": "O 91%", "motion": "stretches Ge–O"}, {"frequency_cm-1": 790, "symmetry": "Bg", "relative_intensity": null, "raman_active": true, "kinetic_energy": "O 91%", "motion": "stretches Ge–O"}, {"frequency_cm-1": 790, "symmetry": "Ag", "relative_intensity": null, "raman_active": true, "kinetic_energy": "O 87%", "motion": "stretches Ge–O antisymmetrically"}, {"frequency_cm-1": 791, "symmetry": "Bu (⊥ b)", "relative_intensity": 48, "raman_active": false, "kinetic_energy": "O 90%", "motion": "stretches Ge–O"}, {"frequency_cm-1": 799, "symmetry": "Au (∥ b)", "relative_intensity": 3, "raman_active": false, "kinetic_energy": "O 99%", "motion": "stretches Ge–O symmetrically"}, {"frequency_cm-1": 803, "symmetry": "Bg", "relative_intensity": null, "raman_active": true, "kinetic_energy": "O 86%", "motion": "stretches Ge–O antisymmetrically"}, {"frequency_cm-1": 804, "symmetry": "Bu (⊥ b)", "relative_intensity": 8, "raman_active": false, "kinetic_energy": "O 94%", "motion": "stretches Ge–O"}, {"frequency_cm-1": 808, "symmetry": "Bg", "relative_intensity": null, "raman_active": true, "kinetic_energy": "O 97%", "motion": "stretches Ge–O"}, {"frequency_cm-1": 809, "symmetry": "Ag", "relative_intensity": null, "raman_active": true, "kinetic_energy": "O 98%", "motion": "stretches Ge–O symmetrically"}, {"frequency_cm-1": 819, "symmetry": "Au (∥ b)", "relative_intensity": 0, "raman_active": false, "kinetic_energy": "O 87%", "motion": "stretches Ge–O antisymmetrically"}, {"frequency_cm-1": 822, "symmetry": "Bg", "relative_intensity": null, "raman_active": true, "kinetic_energy": "O 87%", "motion": "stretches Ge–O antisymmetrically"}, {"frequency_cm-1": 829, "symmetry": "Ag", "relative_intensity": null, "raman_active": true, "kinetic_energy": "O 94%", "motion": "stretches Ge–O"}, {"frequency_cm-1": 830, "symmetry": "Au (∥ b)", "relative_intensity": 0, "raman_active": false, "kinetic_energy": "O 94%", "motion": "stretches Ge–O"}, {"frequency_cm-1": 838, "symmetry": "Ag", "relative_intensity": null, "raman_active": true, "kinetic_energy": "O 86%", "motion": "stretches Ge–O antisymmetrically"}, {"frequency_cm-1": 885, "symmetry": "Bu (⊥ b)", "relative_intensity": 11, "raman_active": false, "kinetic_energy": "O 96%", "motion": "stretches Ge–O antisymmetrically"}, {"frequency_cm-1": 889, "symmetry": "Bg", "relative_intensity": null, "raman_active": true, "kinetic_energy": "O 95%", "motion": "stretches Ge–O antisymmetrically"}]}, "ground_state": {"method": "r²SCAN", "program": "dft", "energy_above_hull_meV_per_atom": 14, "magnetic_order": "none"}, "notes_on_the_results": {"notes": ["The second strongest line, at 550 cm⁻¹, is 85% as strong as the strongest, so a small error could make them change places.", "The Born charges, as means over directions and each element's atoms, are 3.69 for Lu, 3.43 for Ge and −2.11 for O. A line's dipole needn't follow from the mean Born charges, since their principal values run from −3.07 to −1.13 for O."]}, "run_times": {"this_property": ["r²SCAN DFPT Γ-point phonons, permittivity and Born charges with their ground state (54 atoms, 18 k-points, further k-points of its own for the field's response): 8.8 min on 16 vCPUs (AMD EPYC)."]}}